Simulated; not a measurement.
{"formula": "ScTiO3", "space_group": "R-3", "property": "magnetic ground state among collinear orders", "method": {"name": "r²SCAN+U (U = 1.4 eV on Ti)", "program": "dft", "known_error": "On oxides and halides with a U in our tests, it told rightly whether a magnet has a net moment or is an antiferromagnet in 158 of 184, missed measured ordered moments by 0.3 μB on average, and gave an order to 10 of 11 that really have none. Its competing phases and elements may have used one too. Put on one zero, their energies agreed within 0.13 meV per atom in nine of ten, but about one magnetic run in fifty ended in another state."}, "notes": ["The moments are spins alone, and a site's is that within a sphere whose radius is about 0.4 of its atom's shortest bond.", "A U can give moments to a compound with one d electron that really has none, as it does the metal SrVO₃, and VO₂, whose ions really pair."], "caution": "Some of these results are doubtful; see the notes after them.", "values": {"magnetic_order": "antiferromagnetic", "kind_of_order_is_decided_in_this_method": true, "net_moment_μB_per_formula_unit": 0.0, "site_moments_μB": {"Ti": [0.67, -0.67]}, "list_of_orders": [{"order": "the ground state's order (spins opposed in none of the Ti–Ti pairs at 3.08 Å and all at 4.17 Å)", "energy_meV_per_magnetic_atom": -1.3}, {"order": "parallel spins", "energy_meV_per_magnetic_atom": 0}, {"order": "spins opposed in 1/3 of the Ti–Ti pairs at 3.08 Å and all at 4.17 Å", "energy_meV_per_magnetic_atom": 1.2}, {"order": "spins opposed in 1/3 of the Ti–Ti pairs at 3.08 Å and none at 4.17 Å", "energy_meV_per_magnetic_atom": 2.3}, {"order": "spins opposed in all of the Ti–Ti pairs at 3.08 Å and none at 4.17 Å", "energy_meV_per_magnetic_atom": 8.5}]}, "structure": {"cell": {"a": 5.281, "c": 13.923}, "sites": [["Sc", "6c", 0, 0, 0.1443], ["Ti", "6c", 0, 0, 0.3501], ["O", "18f", 0.005, 0.3061, 0.2522]], "relaxed_in": "r²SCAN+U (U = 1.4 eV on Ti)", "starting_structure": "a calculated one from the Alexandria database"}, "ground_state": {"method": "r²SCAN+U", "program": "dft", "energy_above_hull_meV_per_atom": 33}, "notes_on_the_results": {"notes": ["By their coarse meshes of k-points, the list's energies can be several meV off.", "Spins are parallel out to 3.08 Å, and opposed in all of the Ti–Ti pairs at 4.17 Å and in none at 5.28 Å. The spins form alternating (001) layers, 4.6 Å apart.", "This is the lowest state found from nine collinear starts. The list's distances and energies, per Ti, are from rougher runs with fewer k-points, on the structure relaxed from parallel spins. With the full k-points, and relaxed only where that promised a gain, this state lies 1.3 meV per Ti below parallel spins. Relaxing this order promised next to no gain, so its structure is the one to which the parallel start relaxed. The list leaves out further states, from +5.7 up.", "The electrons with a U may settle in several states, and this is the lowest that a search found in this cell."]}}